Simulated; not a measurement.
{"formula": "AgIn5S8", "space_group": "F-43m", "property": "Bader charges", "method": {"name": "r²SCAN, with Bader's analysis of the density", "program": "our DFT code", "known_error": "In our tests on over 100 crystals, our DFT code's and VASP's mean charges of an element differed by 0.01 e in the median, and by about 0.3 e at most, in perchlorates, where our DFT code's match a calculation with all the electrons."}, "notes": ["Sites are numbered by element in the order of the structure's list, and are given only where an element's atoms differ by 0.05 e or more.", "A Bader charge is not an oxidation state: in a salt it's usually smaller, and in an alloy it also counts how the atoms share the space.", "Our own script averages the atoms' charges, and gives any maximum of the density on a bond between two like atoms of a non-metal or metalloid to those atoms.", "The remaining notes are on the crystal's structure and ground state.", "r²SCAN puts Cu's and Ag's filled d levels too high, so such a compound's gap is typically 0.6 to 1.1 eV too narrow, and can close."], "caution": "The crystal's structure or ground state is in some doubt; see the notes after the results.", "structure": {"cell": {"a": 10.882}, "sites": [["Ag", "4a", 0, 0, 0], ["In", "4c", 0.25, 0.25, 0.25], ["In", "16e", 0.6309, 0.6309, 0.6309], ["S", "16e", 0.3839, 0.3839, 0.3839], ["S", "16e", 0.8676, 0.8676, 0.8676]], "relaxed_in": "r²SCAN", "starting_structure": "a calculated one from the Materials Project"}, "values": {"mean_charges_e": {"Ag": 0.45, "In": 1.44, "S": -0.96}, "charges_of_unlike_sites_e": {"In1": 1.39, "In2": 1.45}, "mean_basin_volumes_Å3": {"Ag": 22.6, "In": 16.2, "S": 27.3}}, "ground_state": {"method": "r²SCAN", "program": "our DFT code", "energy_above_hull_meV_per_atom": 0, "magnetic_order": "none"}, "notes_on_the_results": {"notes": ["The remaining notes are on the crystal's structure and ground state.", "Learned potentials relaxed some other structures of this formula and put them higher, and DFT didn't calculate them, so one may still be lower."]}, "run_times": {"this_property": ["Our DFT code, r²SCAN single point with Bader charges (14 atoms, 5×5×5 k-mesh): 17 s on 4 vCPUs (AMD EPYC)."]}}